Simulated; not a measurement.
{"formula": "CsH3P2O6", "space_group": "P-1", "property": "spin–orbit splittings at the band edges", "method": {"name": "r²SCAN with spin–orbit coupling", "program": "dft", "known_error": "In our tests on 11 semiconductors with no atom heavier than tellurium, r²SCAN's split-off energies were typically 5% under the measured ones (in Carrier and Wei, arXiv:cond-mat/0403409), while its gaps are usually too narrow, and its spin splittings have had only one test against measurement (Sakano et al., arXiv:1205.3005)."}, "notes": ["The bands, and so the gap, were made self-consistent with spin–orbit coupling, with no atom moved.", "The crystal has an inversion, which with time reversal keeps every level twofold, so no band's spins are split.", "Coordinates of k are in the reciprocal axes of the conventional cell.", "The remaining notes are on the crystal's structure and ground state.", "The gap in r²SCAN is typically 20 to 30% too narrow, by our tests."], "values": {"r²SCAN_gap_without_the_coupling_eV": 6.37, "r²SCAN_gap_with_the_coupling_eV": 6.37, "valence_top_at": "zone-boundary point k = (0, 0.5, 0)", "conduction_bottom_at": "Γ", "valence_spin_splitting_meV": 0, "valence_spin_splitting_coefficient_α_eV_Å": 0, "conduction_spin_splitting_meV": 0, "conduction_spin_splitting_coefficient_α_eV_Å": 0}, "structure": {"cell": {"a": 7.468, "b": 7.588, "c": 7.822, "alpha": 88.66, "beta": 64.75, "gamma": 61.62}, "sites": [["Cs", "2i", 0.0403, 0.3026, 0.2704], ["H", "2i", 0.0901, 0.7945, 0.2584], ["H", "2i", 0.3841, 0.2107, 0.8257], ["H", "2i", 0.4585, 0.7097, 0.6775], ["P", "2i", 0.3482, 0.0323, 0.6356], ["P", "2i", 0.4552, 0.5712, 0.1435], ["O", "2i", 0.1384, 0.2105, 0.6382], ["O", "2i", 0.2398, 0.7944, 0.1977], ["O", "2i", 0.3446, 0.41, 0.876], ["O", "2i", 0.3353, 0.8346, 0.6458], ["O", "2i", 0.3828, 0.4503, 0.2873], ["O", "2i", 0.4002, 0.0672, 0.8009]], "relaxed_in": "r²SCAN", "starting_structure": "a calculated one from the Materials Project"}, "ground_state": {"method": "r²SCAN", "program": "dft", "energy_above_hull_meV_per_atom": 38, "magnetic_order": "none"}, "notes_on_the_results": {"notes": ["Without the coupling, neither edge is a threefold level that lies clear of the other bands, so no split-off energy is given."]}, "run_times": {"this_property": ["r²SCAN+SOC single point with band energies (24 atoms, 3×3×3 k-mesh, with a search for the band edges over many further k-points): 14 s on 16 vCPUs (AMD EPYC)."]}}